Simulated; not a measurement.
{"film": "amorphous In–Ga–Zn oxide (In:Ga:Zn = 1:4:1)", "defect": "one added H", "method": "Plane-wave PAW DFT in VASP 6.6.1, with the potentials In_d, Ga_d_GW, Zn, O and H, at 450 eV, in a periodic amorphous cell of about 72 metal atoms, made self-consistent at the one k-point (¼, ¼, ¼). Each run begins with a rough one in PBEsol, which in a charged cell gives a BRMIX warning, as it starts from neutral atoms. Every run is a single point at a structure that r²SCAN relaxed in our DFT code, in a cell that a learned potential had quenched. A defect's structure is a minimum from a search about one site. It needn't be the lowest there, nor its charge the stable one. The cell has one defect for about 100 O, and a uniform background cancels any charge. Its O are matched to the perfect film's by the least movement, which also names any vacant site, and a distance from the defect is from the nearest of that site and its H. The O K edge is the absorption of X-rays by one O's 1s electron, in the dipole approximation, as the mean of three polarisations. The cell is made self-consistent, without spin, with a whole 1s electron or half of one taken from that O and from the cell, in the meta-GGA r²SCAN or LAK. With that density held, the empty levels are found at four special k-points. A line's energy is its level, plus the cost in total energy of the whole hole in the same functional, plus one constant for each method, which puts crystalline ZnO's highest peak at 537.6 eV, the median of seven published spectra, which span 1.1 eV. Lines are Gaussians, 1 eV wide at half height, and there are no vibrations or excitations of a second electron. Everything is for 528 to 548 eV. The edge is where the cross-section first reaches 0.25 Mb, the mean energy is weighted by it, and a peak is a maximum that stands out by 3% of the highest. An initial-state shift is the depth of r²SCAN's 1s level with no hole, less the mean in the perfect cell. For that, the levels of the half of the atoms that lie furthest from the defect are aligned with the perfect cell's. The O is the hydroxyl's, or at a vacancy the one within 4 Å whose level the vacancy changes most, up or down. It's compared with the O at the same site of the perfect film. A film's spectrum would be the mean over all its O. The initial-state shifts aren't corrected for the charged defect's periodic images or background. In, Ga and Zn count as bonded to O within 2.65, 2.35 and 2.5 Å, and to H within 2.45, 2.2 and 2.25, and H to O within 1.3.", "film's_making": "The film is modelled by 8 cubic, periodic and stoichiometric cells of 174 atoms, with no surface and no hydrogen of their own. A learned potential cooled each from a melt, at 10 K/ps from 1,900 to 700 K, at no pressure. r²SCAN relaxed the cells to zero pressure, though a cube keeps a shear stress of about 1 GPa, and aged them: it put a vacancy (neutral, and +2) or a proton at each O, or a hydride beside each metal atom, relaxed, undid that and relaxed again, and kept any form that was over 0.04 eV lower with no O–O or metal–metal bond. A wider search can still find lower ones. A sputtered or ALD film isn't made so, and its structure may differ.", "known_errors": "At three sites in r²SCAN with a whole hole, a 3×3×3 mesh in place of the four k-points changed the cross-section by 1% on average, and moved the edge and peaks by at most 0.1 eV, though a faint peak can come or go. No larger cell was tried, and no second code has repeated a spectrum.", "lab_check": "Six measured peaks of crystalline β-Ga₂O₃, In₂O₃ and Mg(OH)₂ were compared with our nearest ones. On the scale that we had fixed beforehand, from the highest peaks of ZnO and MgO, r²SCAN's with a whole hole were 1.0 eV off on average, or 30% of the peaks' spacing, which misses our bar of 15%. That matched different peaks of MgO, so after seeing the spectra we set the scale here on ZnO alone. On it the miss is 0.5 eV (15%) with a whole hole in either functional, which is no fresh test. Half a hole does as well on the oxides, but gives no separate first peak in the hydroxide. The heights weren't checked, and we found no measured spectrum of a film like these or of a defect.", "series": "O K edges: added H atoms in amorphous In–Ga–Zn oxide (In:Ga:Zn = 1:4:1)", "cell": {"name": "cell 7, site 89", "atoms_with_no_defect": "In12 Ga48 Zn12 O102", "side_Å": 12.89, "film's_density_g/cm³": 5.53}, "charge": "+1", "hydrogen_is": "a hydroxyl", "atoms_within_4_Å_of_the_defect_or_described_below,_by_their_numbers_in_this_cell,_xyz_in_Å": "H 174: 0.00 0.00 0.00; O 92: -0.75 -0.64 0.11; O 136: 1.04 1.29 -0.52; O 157: 1.94 -1.19 -0.82; Zn 70: -2.08 0.66 1.30; Ga 31: -0.56 -1.89 1.62; In 1: -0.69 -2.03 -1.53; Ga 33: -0.47 2.49 -1.26; O 147: -1.82 2.17 -0.03; O 86: 1.21 -1.34 2.19; Ga 35: 1.89 0.47 -2.07; Zn 61: 2.67 -0.71 0.89; O 89: 0.67 1.78 2.32; O 150: -1.19 -0.51 2.77; Ga 57: 1.77 2.68 0.49; O 102: 0.10 1.68 -2.82; O 91: -0.23 -3.30 0.33; O 76: -1.86 -0.65 -2.69; Ga 25: 0.65 0.14 3.29; O 119: 0.79 -0.79 -3.24; Ga 23: -0.71 0.29 -3.68; O 126: -3.70 -0.31 0.78; O 118: 3.52 1.14 1.23; O 113: 0.43 3.91 -0.43", "about_this_form": ["The film doesn't go back once this defect is undone, so its changes include a lasting rearrangement."], "O": "atom 92", "is": "a hydroxyl's O", "neighbours_(and_how_many_O_each_metal_has)": "Ga at 1.97 Å (5 O), In at 2.15 Å (6 O), Zn at 2.21 Å (5 O); H at 0.997 Å", "from_the_defect_Å": 1.0, "in_the_perfect_film": "Ga at 1.91 Å (5 O), Zn at 2.03 Å (5 O), Zn at 2.06 Å (4 O), In at 2.11 Å (6 O)", "moved_from_there_Å": 0.26, "initial-state_shift_in_r²SCAN_eV": 0.7, "of_which_the_change_from_the_perfect_film_eV": 1.18, "absorption_in_the_perfect_film": {"cross-section_in_Mb_at_every_0.5_eV_from_528_eV": {"r²SCAN, whole hole": "0.00 0.00 0.00 0.00 0.00 0.01 0.04 0.09 0.18 0.30 0.46 0.59 0.59 0.57 0.60 0.73 0.92 1.12 1.26 1.23 1.11 0.94 0.89 0.89 0.76 0.66 0.62 0.53 0.45 0.41 0.37 0.32 0.31 0.30 0.24 0.23 0.25 0.26 0.26 0.27 0.30", "r²SCAN, half a hole": "0.00 0.00 0.00 0.00 0.01 0.03 0.06 0.12 0.21 0.34 0.49 0.53 0.50 0.47 0.53 0.65 0.79 0.97 1.19 1.29 1.25 1.18 1.24 1.24 1.11 0.97 0.84 0.73 0.66 0.60 0.51 0.48 0.45 0.35 0.30 0.31 0.31 0.29 0.30 0.33 0.36", "LAK, whole hole": "0.00 0.00 0.00 0.00 0.00 0.01 0.04 0.09 0.18 0.30 0.46 0.57 0.55 0.54 0.58 0.73 0.92 1.12 1.23 1.18 1.06 0.90 0.87 0.86 0.72 0.62 0.58 0.50 0.44 0.41 0.38 0.33 0.32 0.30 0.24 0.23 0.25 0.25 0.24 0.26 0.30"}, "peaks_in_eV_(and_Mb)": {"r²SCAN, whole hole": "537.1 (1.27)", "r²SCAN, half a hole": "533.4 (0.54), 537.6 (1.29), 539.3 (1.26)", "LAK, whole hole": "537.0 (1.23)"}, "edge_eV": {"r²SCAN, whole hole": 532.29, "r²SCAN, half a hole": 532.19, "LAK, whole hole": 532.32}, "mean_energy_eV": {"r²SCAN, whole hole": 538.68, "r²SCAN, half a hole": 539.14, "LAK, whole hole": 538.68}}, "absorption_with_the_defect": {"cross-section_in_Mb_at_every_0.5_eV_from_528_eV": {"r²SCAN, whole hole": "0.00 0.00 0.00 0.00 0.00 0.00 0.00 0.00 0.01 0.04 0.11 0.21 0.34 0.43 0.49 0.50 0.57 0.70 0.91 1.18 1.35 1.58 1.71 1.50 1.16 0.91 0.77 0.69 0.61 0.54 0.48 0.45 0.39 0.33 0.27 0.29 0.33 0.31 0.26 0.25 0.25", "r²SCAN, half a hole": "0.00 0.00 0.00 0.00 0.00 0.00 0.00 0.00 0.02 0.06 0.12 0.24 0.37 0.46 0.42 0.36 0.38 0.50 0.67 0.80 0.81 0.91 1.26 1.60 1.65 1.53 1.39 1.27 1.11 0.94 0.82 0.71 0.58 0.45 0.39 0.43 0.42 0.37 0.33 0.31 0.29", "LAK, whole hole": "0.00 0.00 0.00 0.00 0.00 0.00 0.00 0.00 0.01 0.04 0.10 0.19 0.30 0.40 0.47 0.51 0.58 0.70 0.88 1.13 1.32 1.57 1.70 1.50 1.17 0.90 0.75 0.66 0.59 0.51 0.47 0.44 0.40 0.34 0.28 0.29 0.33 0.31 0.27 0.25 0.25"}, "peaks_in_eV_(and_Mb)": {"r²SCAN, whole hole": "538.9 (1.71), 546.0 (0.33)", "r²SCAN, half a hole": "534.5 (0.46), 539.8 (1.67)", "LAK, whole hole": "538.9 (1.71), 546.1 (0.33)"}, "edge_eV": {"r²SCAN, whole hole": 533.64, "r²SCAN, half a hole": 533.54, "LAK, whole hole": 533.75}, "mean_energy_eV": {"r²SCAN, whole hole": 539.65, "r²SCAN, half a hole": 540.42, "LAK, whole hole": 539.69}}, "change_from_the_perfect_film_eV": {"edge": {"r²SCAN, whole hole": 1.34, "r²SCAN, half a hole": 1.35, "LAK, whole hole": 1.43}, "mean energy": {"r²SCAN, whole hole": 0.97, "r²SCAN, half a hole": 1.28, "LAK, whole hole": 1.01}}, "run_times": ["r²SCAN ground state, with core levels and field gradients, in VASP, 2 runs (174 to 175 atoms): 808 to 881 s each on 16 vCPUs (AMD EPYC).", "r²SCAN single point with a core hole, and its absorption at that density, in VASP, 2 runs (174 to 175 atoms): 2,106 to 2,934 s each on 16 vCPUs (Intel Xeon).", "r²SCAN single point with half a core hole, and its absorption at that density, in VASP, 2 runs (174 to 175 atoms): 2,384 to 2,412 s each on 16 vCPUs (AMD EPYC).", "LAK single point with a core hole, and its absorption at that density, in VASP, 2 runs (174 to 175 atoms): 1,623 to 2,570 s each on 16 vCPUs (AMD EPYC, Intel Xeon).", "LAK ground state, with core levels and field gradients, in VASP, 2 runs (174 to 175 atoms): 673 to 1,000 s each on 16 vCPUs (AMD EPYC, Intel Xeon)."]}